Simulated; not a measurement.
{"formula": "FeMoCl6", "space_group": "P-31c", "property": "orbital make-up of the electronic states", "method": {"name": "r²SCAN+U+rVV10 (U = 2.5 eV on Fe and 2.7 eV on Mo), with Löwdin's projections of the states", "program": "our DFT code", "known_error": "In our tests on eleven compounds of Cr to Ni, VASP's U, which acts on other orbitals than our DFT code's, gave the d states 1 to 9 points more of the valence edge, in one made the lowest empty state another band's, and moved the d states' centre up by up to 0.4 eV and the anion's p down by up to 0.6 in the five where those were compared, while another choice of orbitals often changes a share by 10 to 60% of itself."}, "notes": ["Our DFT code projects the states on free atoms' orbitals, made orthogonal by Löwdin's method, and our own script averages over energy, so counts and shares are approximate.", "A shell's centre is the mean energy of the middle 80% of its filled states, over all its element's atoms, and its marks are the means around their 10% and 90% points. Its count includes its share of the bonds, so a formally empty shell has one too.", "Energies are from the valence-band top, and states are counted down to −12 eV, or −17 for Mo 4d and Cl 3p. A shell may have gaps between its marks, so its centre is a mean and needn't be a level. Weight in a distant band can pull a mark far out, and the centre too.", "The U lowers the filled states of the shell that it acts on and raises the empty ones, so these figures depend on its size.", "The shares of the highest filled and the lowest empty state are means over any states that are degenerate with them. Those within 0.3 eV can differ, since a flatter band nearby can outweigh that state.", "The rest of the states lies in shells that aren't named, such as most elements' outer s, or in no orbital, as between the atoms. Most metals' empty p shells aren't projected on, so their neighbours' counts and shares take in part of that weight.", "The remaining notes are on the crystal's structure and ground state.", "r²SCAN+U+rVV10 can choose the wrong magnetic order, or give one to a crystal that really has none."], "caution": "The crystal's structure or ground state is in some doubt; see the notes after the results.", "values": {"filled_shells": {"Fe 3d": {"electrons_per_atom": 5.8, "centre_eV": -6.31, "lower_mark_eV": -6.9, "upper_mark_eV": -2.4}, "Mo 4d": {"electrons_per_atom": 4.5, "centre_eV": -2.55, "lower_mark_eV": null, "upper_mark_eV": -0.1}, "Cl 3p": {"electrons_per_atom": 5.4, "centre_eV": -2.41, "lower_mark_eV": -4.2, "upper_mark_eV": -0.9}}, "shares_within_0.3_eV_of_the_valence_band_top_percent": {"Cl 3p": 58, "Mo 4d": 39, "Fe 3d": 2, "the rest": 1}, "shares_within_0.3_eV_of_the_conduction_band_bottom_percent": {"Fe 3d": 82, "Cl 3p": 15, "Mo 4d": 1, "the rest": 2}, "shares_of_the_highest_filled_state_percent": {"Cl 3p": 56, "Mo 4d": 39, "Fe 3d": 3, "the rest": 1}, "shares_of_the_lowest_empty_state_percent": {"Fe 3d": 91, "Cl 3p": 6, "Mo 4d": 1, "the rest": 1}}, "structure": {"cell": {"a": 6.159, "c": 11.587}, "sites": [["Fe", "2a", 0, 0, 0.25], ["Mo", "2c", "1/3", "2/3", 0.25], ["Cl", "12i", 0.0123, 0.3251, 0.1314]], "relaxed_in": "r²SCAN+U+rVV10 (U = 2.5 eV on Fe and 2.7 eV on Mo)", "starting_structure": "a calculated one from the Open Quantum Materials Database"}, "ground_state": {"method": "r²SCAN+U+rVV10", "program": "our DFT code", "energy_above_hull_meV_per_atom": 0, "magnetic_order": "antiferromagnetic", "kind_of_order_is_decided_in_this_method": false}, "notes_on_the_results": {"notes": ["Part of Mo 4d lies far down, among the s bands, which pull its lower mark down to −6.6 eV, so that isn't given as a value.", "The remaining notes are on the crystal's structure and ground state.", "The magnetic order is undecided, since the lowest states are too close to rank with confidence.", "The gap depends on the order: in r²SCAN+U+rVV10 and on the same k-points, another state, with a net moment of 2.0 μB per formula unit, has a gap that is 0.12 eV narrower.", "The gap in r²SCAN+U+rVV10 may be too narrow, but a U on Mo or W can also open a gap in a crystal that is really a metal."]}, "run_times": {"this_property": ["Our DFT code, r²SCAN+U+rVV10 single point with density of states (16 atoms, 75 k-points, 605-point k-mesh for the density of states, spin-polarised): 57 s on 16 vCPUs (AMD EPYC)."]}}